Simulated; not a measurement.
{"step": "Hf(N(CH3)2)4* → Hf(CH3NCH2)(N(CH3)2)3* + H*", "face": "HfN(100)", "about": "Part of a network of reactions for the thermal atomic layer deposition of HfN on itself. The slab was cut from the crystal at rev-vdW-DF2's lattice (a = 4.529 Å), and is 6.9 Å thick, with its lowest 50% of atoms held and Hf and N outermost. In rev-vdW-DF2 it had the lowest surface energy of 6 endings with the film's own formula, of 6 low-index faces that aren't polar, each in its smallest cell. In rev-vdW-DF2's tests of this slab with Cl, CO and an adatom, a finer k-mesh than the energies' moved an energy of adsorption by up to 0.02 eV (1.1%), a wider cell (where the site was the same) by 0.01 eV (0.6%), and more held layers by 0.07 eV (3.0%), where the percentages are of those energies' mean size. Its low work function can bring the program's warning of density in the vacuum, but 7.5 Å more vacuum moved the energies of NH₃, NH₂ and Br by at most 0.001 eV (0.1% of their binding). Vibrations are taken on a rigid slab, so by the reduced mass the stretch of a bond to one of its N, other than H's, can be a quarter or more too low.", "method": "Plane-wave PAW DFT in our DFT code. rev-vdW-DF2 made the structures and vibrations, from starts that learned potentials proposed, and r²SCAN+rVV10, optB88-vdW and RPBE are single points on those structures. optB88-vdW is close kin to rev-vdW-DF2, so their agreement shows little, and RPBE has no dispersion, so it binds large fragments too weakly. A star marks what is adsorbed. Each fragment is alone in its cell on a clean face, where a film that grows is crowded and rough. Energies are electronic, with no zero-point energy unless they say so. The slab is Hf60N60, with its lowest 60 atoms held, in a cell of 1.54 nm² by 27.5 Å, with a dipole correction. Its k-mesh is 2×2 shifted for structures and 3×3 shifted for energies, which are extrapolated from a Gaussian smearing of 0.2 eV. Each energy had a search for lower electronic states. rev-vdW-DF2's also tested for a magnet, and the other methods have spin only where it found one. Wavenumbers are with the slab held still, so by the reduced mass the stretch of a bond to one of its atoms is too low, by up to about half where that atom is much the lighter. Reactants and products are each at their lowest found, and apart, from runs that aren't among those timed here. For a metal complex that any cycle doses, a whole silane, H2, O2, O3 and N2O, that is only among the forms in which it lands from the gas. Free molecules and solids were relaxed in rev-vdW-DF2 too, in cells and meshes of their own, and each method has one cutoff for them and the slab. Atoms count as bonded within 1.22 times the sum of their covalent radii plus 0.1 Å, and hollows of different stacking aren't told apart.", "search": "The learned potential PET-MAD began 18 scans and 40 guesses with the bonds half made, and refined the lowest, which it also tried at 24 other places. Another learned potential climbed from 32 copies of the lowest tops. DFT tried 2 of the lowest paths, and a lower one may exist. Moves between sites and conformers are taken to be faster than the step. One calculator jumped between all these structures, which is the likely cause of any warning on its trajectory's energy.", "known_errors": ["Against 15 barriers of small molecules on Ru, Rh, Ir and NiAl, derived from measurements (three are those of functionals that match molecular beams, one of them RPBE), the mean absolute error was 0.41 eV (46% of the mean size) in rev-vdW-DF2, 0.50 (55%) in r²SCAN+rVV10, 0.35 (39%) in optB88-vdW and 0.16 (18%) in RPBE. On average rev-vdW-DF2 put the 7 from the gas 0.56 eV (77%) too low, the 5 splittings on the surface 0.29 eV (31%) too low and the 3 recombinations 0.28 eV (22%) too high. In rev-vdW-DF2, 29 differences between them of over 0.2 eV (0.87 on average) were 58% off, and 86% had the right sign. So rev-vdW-DF2 missed our pass mark (0.2 eV and 25%, with differences under 50% off and 85% right in sign). RPBE met it. Trends between faces are barely tested. No measured case had a halogen, a precursor or a large ligand, or was on Mo or a silicide.", "In all 26 whole reactions that were checked against tabulated enthalpies (of metal halides, carbonyls and RuO₄), all four methods put the way from the gaseous precursor to the film too far uphill, by a mean 1.6 to 1.9 eV a molecule (47% to 57% of the mean size). Their spread doesn't show this error, and how it's shared among the steps is unknown.", "A random 162 steps were searched again on PET-MAD alone, about three times as hard and from another seed. In rev-vdW-DF2 its top was over 0.1 eV lower (about 14% of a typical barrier) in 24, and that much higher in 11. Only 10 of the lower ones were converged saddles that lead to the products, and those were at most 0.5 eV lower.", "As a test of the program alone, VASP made r²SCAN+rVV10 single points on the same structures for 1099 steps of smaller fragments without spin. Its barriers differed from our DFT code's by a mean 0.004 eV (0.6% of their mean size), and by at most 0.03."], "outcome": "The top is a saddle that was converged on DFT's forces, with a negative curvature along its mode. DFT relaxations from its two sides gave the structures before and after it. Those could stop at 0.05 eV/Å, so either may be a shelf and no true minimum.", "top_above_the_reactants_eV": {"rev-vdW-DF2": 0.41, "r²SCAN+rVV10": 0.29, "optB88-vdW": 0.42, "RPBE": 0.45, "range": "0.16 eV, 41% of their mean size (0.13 eV without RPBE)"}, "top_above_the_free_molecule_eV": {"rev-vdW-DF2": -2.76, "r²SCAN+rVV10": -3.52, "optB88-vdW": -3.05, "RPBE": 0.33, "range": "3.85 eV, 159% of their mean size (0.76 eV without RPBE)", "signs": "differ, but only by RPBE's"}, "reaction_energy_eV": {"rev-vdW-DF2": -0.67, "r²SCAN+rVV10": -1.0, "optB88-vdW": -0.76, "RPBE": -0.7, "range": "0.33 eV, 42% of their mean size (0.33 eV without RPBE)", "signs": "agree"}, "rates": {"about": "By transition-state theory, at kT/h over the highest in free energy of the top and the two sides, with no tunnelling, diffusion or count of equivalent paths. Where two fragments meet, a constant is per site, and is to be multiplied by both coverages. The adsorbate's atoms vibrate harmonically on a rigid slab, with imaginary modes and those under 50 cm⁻¹ raised to that, which understates the entropy of what is loosely bound.", "°C": [200, 300, 400], "forward": {"rev-vdW-DF2_zero_point_change_to_the_top_eV": -0.15, "rev-vdW-DF2_prefactor_over_the_top_at_300_°C_per_s": "1.4e+12", "log10_rate_constant_per_s": {"rev-vdW-DF2": [9.3, 9.8, 10.2], "r²SCAN+rVV10": [10.6, 10.9, 11.1], "optB88-vdW": [9.3, 9.8, 10.2], "RPBE": [8.9, 9.5, 9.9], "range": [1.7, 1.4, 1.2], "range_without_RPBE": [1.3, 1.1, 0.9]}}, "backward": {"rev-vdW-DF2_zero_point_change_to_the_top_eV": 0.05, "rev-vdW-DF2_prefactor_over_the_top_at_300_°C_per_s": "4.2e+12", "log10_rate_constant_per_s": {"rev-vdW-DF2": [0.6, 2.7, 4.1], "r²SCAN+rVV10": [-1.6, 0.8, 2.6], "optB88-vdW": [-0.4, 1.9, 3.5], "RPBE": [0.0, 2.2, 3.7], "range": [2.2, 1.9, 1.5], "range_without_RPBE": [2.2, 1.9, 1.5]}}, "from_the_gas": {"about": "Of an ideal gas that is trapped at every collision, and then either leaves or takes this step, on 15 sites a nm².", "collisions_per_site_and_s_at_10_Pa": [4300.0, 3900.0, 3600.0], "log10_chance_per_collision": {"rev-vdW-DF2": [0.0, 0.0, 0.0], "r²SCAN+rVV10": [0.0, 0.0, 0.0], "optB88-vdW": [0.0, 0.0, 0.0], "RPBE": [-13.7, -13.2, -12.8], "range": [13.7, 13.2, 12.8], "range_without_RPBE": [0.0, 0.0, 0.0]}}}, "in_rev-vdW-DF2": {"apart": {"Hf(N(CH3)2)4*": "Hf to 4 Hf and 1 N; N to 1 Hf (×3)", "Hf(CH3NCH2)(N(CH3)2)3*": "Hf to 4 Hf and 1 N; C to 1 Hf; N to 1 Hf (×3)", "H*": "H to 1 Hf"}, "along_the_path": {"before": {"eV_against_the_top_on_the_structures_mesh": -0.43, "parting_C7–H8_Å": 1.11, "bonded": "Hf to 4 Hf and 1 N; N to 1 Hf (×3)"}, "top": {"eV_against_the_top_on_the_structures_mesh": 0.0, "parting_C7–H8_Å": 1.45, "bonded": "Hf to 4 Hf and 1 N; N to 1 Hf (×3); H to 1 Hf"}, "after": {"eV_against_the_top_on_the_structures_mesh": -1.13, "parting_C7–H8_Å": 2.56, "bonded": "Hf to 4 Hf and 1 N; N to 1 Hf (×3); H to 1 Hf"}}, "at_the_top": {"bonds_to_the_slab_Å": {"Hf1–N(s)": [2.37], "Hf1–Hf(s)": [3.32, 3.32, 3.37, 3.38], "N6–Hf(s)": [2.27], "H8–Hf(s)": [2.34], "N24–Hf(s)": [2.26], "N33–Hf(s)": [2.29]}, "own_bonds_Å": {"Hf1–N6": 2.29, "C2–N6": 1.47, "Hf1–C7": 2.41, "N6–C7": 1.44, "Hf1–H8": 2.01, "Hf1–N15": 2.09, "C11–N15": 1.45, "N15–C16": 1.46, "Hf1–N24": 2.38, "C20–N24": 1.47, "N24–C25": 1.47, "Hf1–N33": 2.33, "C29–N33": 1.47, "N33–C34": 1.48}, "bader_charge_e": -1.06, "bader_charges_e": {"Hf1": 2.09, "C2": 0.34, "N6": -1.23, "C7": 0.13, "C11": 0.36, "N15": -1.15, "C16": 0.33, "C20": 0.31, "N24": -1.21, "C25": 0.31, "C29": 0.3, "N33": -1.2, "C34": 0.29}, "work_function_eV": {"clean": 2.87, "with_it": 2.84}, "d_band_centre_of_the_bonded_atoms_when_clean_eV": 1.44, "largest_move_of_a_slab_atom_Å": 0.16, "wavenumbers_cm-1": "1103i 53 68 75 84 94 102 105 119 129 148 154 165 179 191 198 207 222 228 238 253 254 261 267 278 285 303 315 331 345 347 363 415 416 442 489 502 516 519 717 894 901 908 934 992 1008 1012 1045 1058 1061 1064 1065 1068 1077 1087 1094 1109 1112 1116 1131 1135 1155 1184 1190 1227 1358 1363 1379 1381 1384 1396 1404 1406 1408 1414 1419 1421 1423 1430 1432 1433 1440 1445 1446 1450 1461 1472 1528 2666 2756 2820 2830 2839 2840 2850 2857 2859 2871 2897 2900 2901 2908 2913 2921 2956 2961 2984 2997 3031 3053 3118", "structure_Å": "Hf1 0.00 0.00 2.44; C2 -2.05 -2.74 3.04; H3 -3.05 -2.55 2.60; H4 -2.08 -2.40 4.10; H5 -1.90 -3.83 3.03; N6 -1.00 -2.06 2.28; C7 0.29 -2.35 2.85; H8 1.28 -1.52 2.19; H9 0.29 -2.40 3.95; H10 0.80 -3.24 2.42; C11 -0.76 0.60 5.56; H12 -1.01 -0.20 6.28; H13 -1.70 0.97 5.14; H14 -0.31 1.43 6.15; N15 0.13 0.13 4.52; C16 1.35 -0.38 5.14; H17 1.15 -1.24 5.80; H18 2.08 -0.72 4.38; H19 1.85 0.39 5.76; C20 2.74 1.59 2.80; H21 3.07 0.59 2.49; H22 3.51 2.33 2.45; H23 2.76 1.64 3.91; N24 1.41 1.90 2.27; C25 1.05 3.18 2.92; H26 1.90 3.89 2.86; H27 0.79 3.04 3.98; H28 0.19 3.65 2.42; C29 -3.20 0.36 2.81; H30 -3.23 -0.65 2.41; H31 -4.15 0.87 2.53; H32 -3.21 0.31 3.92; N33 -2.05 1.11 2.29; C34 -2.20 2.48 2.81; H35 -3.22 2.84 2.61; H36 -2.04 2.54 3.91; H37 -1.49 3.16 2.33; Hf(s) -1.16 -2.03 0.01; Hf(s) 1.22 1.92 0.01; Hf(s) 1.98 -1.21 -0.02; Hf(s) -1.94 1.13 0.00; N(s) -0.01 -0.03 0.07"}}, "notes": ["Whatever has over nine atoms other than H is in a wider cell than the rest. Each energy is taken against its own cell's clean slab."], "run_times": ["a search for a fragment's poses with the learned potential PET-MAD (157 atoms): 3,735 s on 16 vCPUs (Intel Xeon).", "a search for a step's saddles with the learned potential PET-MAD (157 atoms): 3,355 s on 16 vCPUs (AMD EPYC).", "rev-vdW-DF2 search for a saddle and its ends in our DFT code, with the learned potential PET-MAD choosing the steps (157 atoms): 4,384 s on 16 vCPUs (Intel Xeon).", "rev-vdW-DF2 relaxation of a slab in our DFT code (120 atoms): 125 s on 16 vCPUs (AMD EPYC).", "a run of our DFT code that needed more memory, 2 runs (120 to 157 atoms): 343 to 345 s each on 16 vCPUs (AMD EPYC).", "rev-vdW-DF2 single point on a slab in our DFT code, with a search for lower electronic states, 2 runs (120 to 157 atoms): 655 to 1,102 s each on 32 vCPUs (AMD EPYC, Intel Xeon).", "r²SCAN+rVV10 single point on a slab in our DFT code, with a search for lower electronic states, 2 runs (120 to 157 atoms): 503 to 994 s each on 16 vCPUs (AMD EPYC, Intel Xeon).", "optB88-vdW single point on a slab in our DFT code, with a search for lower electronic states, 2 runs (120 to 157 atoms): 323 to 545 s each on 16 vCPUs (Intel Xeon).", "RPBE single point on a slab in our DFT code, with a search for lower electronic states, 2 runs (120 to 157 atoms): 226 to 442 s each on 16 vCPUs (Intel Xeon).", "rev-vdW-DF2 single point on a slab in our DFT code, with a search for lower electronic states (120 atoms): 122 s on 16 vCPUs (AMD EPYC).", "searches for saddles and their ends with a learned potential, and not DFT (157 atoms): 26 s on one shared H100.", "rev-vdW-DF2 force constants of an adsorbate by finite differences in our DFT code, 7 runs (157 atoms): 2,018 to 3,413 s each on 16 vCPUs (AMD EPYC, Intel Xeon)."]}